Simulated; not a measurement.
{"formula": "Rb2Sn2S5", "space_group": "C2/c", "property": "relaxed structure and formation energy", "method": {"name": "r²SCAN+rVV10", "program": "dft"}, "notes": ["A learned potential took the relaxation's first steps, and DFT finished it. No distortion of lower symmetry was looked for, except any that an order of spins or orbitals brings, so the crystal may be unstable against one.", "The values with spin–orbit coupling rest on a further run, with no atom moved. All the others leave it out.", "The hull is built from a list of measured and predicted phases of these elements, in the same method. Most of those were relaxed by a learned potential and then loosely by DFT, which in a few left the potential's cell as it was.", "A label such as S1 counts that element's sites, in the structure's order.", "The formation energy is relative to bcc Rb, grey Sn and orthorhombic S₈.", "Our list of phases has no other structure of this formula, so none was compared.", "The gap in r²SCAN+rVV10 is typically 20 to 30% too narrow, by our tests."], "structure": {"cell": {"a": 11.079, "b": 8.016, "c": 11.772, "beta": 108.52}, "sites": [["Rb", "8f", 0.2263, 0.1712, 0.3195], ["Sn", "8f", 0.095, 0.346, 0.9428], ["S", "4e", 0, 0.8077, 0.25], ["S", "8f", 0.011, 0.3674, 0.1121], ["S", "8f", 0.1916, 0.0585, 0.0352]], "relaxed_in": "r²SCAN+rVV10", "before_relaxation": {"source": "a guess, made by putting other elements into another crystal's structure, and relaxing or resizing it with learned potentials", "space_group": "C2/c", "cell": {"a": 11.176, "b": 8.228, "c": 11.781, "beta": 108.68}, "sites": [["Rb", "8f", 0.2242, 0.171, 0.3166], ["Sn", "8f", 0.0961, 0.3493, 0.9445], ["S", "4e", 0, 0.7958, 0.25], ["S", "8f", 0.0044, 0.3653, 0.1074], ["S", "8f", 0.1906, 0.063, 0.0315]]}}, "values": {"formation_energy_eV_per_atom": -0.938, "energy_above_hull_meV_per_atom": 0, "cohesive_energy_eV_per_atom": 3.6, "band_gap_eV": 1.87, "gap_is_direct": false, "least_direct_gap_eV": 2.04, "density_g_per_cm3": 3.81, "volume_Å3_per_atom": 27.54, "magnetic_order": "none", "formation_energy_with_spin_orbit_eV_per_atom": -0.935, "band_gap_with_spin_orbit_eV": 1.87, "least_direct_gap_with_spin_orbit_eV": 2.04, "dimensions_of_bonding": 3, "is_polar": false, "nearest_neighbours_Å": {"Sn–S": 2.42, "Rb–S": 3.23}, "neighbours": {"Rb": "9 S at 3.23 to 3.87 Å and 2 Sn at 3.88 Å", "Sn": "5 S at 2.42 to 2.63 Å [SnS₅ trigonal bipyramid]", "S1": "2 Sn at 2.50 Å (121° apart) and 4 Rb (2 at 3.55 and 2 at 3.76 Å)", "S2": "2 Sn at 2.46 and 2.57 Å (97° apart) and 4 Rb at 3.23 to 3.87 Å", "S3": "2 Sn at 2.42 and 2.63 Å (91° apart) and 3 Rb (1 at 3.26, 1 at 3.37 and 1 at 3.52 Å)"}, "shortest_distances_of_other_pairs_Å": {"Sn–Sn": 3.61}, "lowest_mixture_of_other_formulas": [{"formula": "Rb2SnS3", "space_group": "P-1", "share_of_atoms": 0.667, "formation_energy_eV_per_atom": -1.118, "structure_is_by_analogy": true}, {"formula": "SnS2", "space_group": "P-3m1", "share_of_atoms": 0.333, "formation_energy_eV_per_atom": -0.521, "structure_is_from": "the Materials Project"}], "energy_above_that_mixture_meV_per_atom": -19}, "notes_on_the_results": {"notes": ["Through its 5 S, Sn shares edges with 2 Sn, and a corner with 1 Sn (Sn–S–Sn 121°). That count leaves out Rb.", "The relaxed crystal is itself among the listed phases, one built by analogy with a form of K₂Sn₂S₅.", "No moments survive from a start with parallel spins.", "The band gap is indirect, from the zone-boundary point k = (1, 0, 0) to Γ. The least direct gap lies at Γ. Here k is in the reciprocal axes of the conventional cell."], "on_the_method": {"known_error": "On compounds with a large volume per atom in our tests, it missed measured formation enthalpies by 0.06 eV per atom and volumes by 1.7% on average. Its competing phases and elements may have used any of our builds. Put on one zero, their energies agreed within 0.13 meV per atom in nine of ten, but about one magnetic run in fifty ended in another state."}}, "run_times": {"relaxation_and_ground_state": ["The learned potential PET-MAD, first guess at the structure, which DFT may not use (18 atoms): 9 s on 4 vCPUs (AMD EPYC).", "r²SCAN+rVV10 single point, 2 runs (18 atoms): 12 s (24 k-points, spin-polarised) and 13 s (96 k-points) on 16 vCPUs (Intel Xeon).", "r²SCAN+rVV10 single point (18 atoms, 16 k-points): 7 s on 4 vCPUs (AMD EPYC).", "r²SCAN+rVV10 relaxation (18 atoms, 24 k-points, 6 steps): 12 s on 16 vCPUs (Intel Xeon).", "r²SCAN+rVV10 single point with band energies, 2 runs (18 atoms, 24 k-points): 6 s (bands at 18 k-points) and 11 s (bands at 54 k-points) on 16 vCPUs.", "r²SCAN+rVV10+SOC single point with band energies (18 atoms, 16 k-points, bands at 11 k-points): 15 s on 16 vCPUs (Intel Xeon).", "Together these used 19 vCPU-minutes."]}}